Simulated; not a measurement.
{"formula": "Cs3WF7", "space_group": "P4/mbm", "property": "refractive index and optical absorption", "method": {"name": "r²SCAN+U by independent particles, moved to HSE06's gap, without excitons, local fields, phonons or spin–orbit coupling", "program": "dft", "known_error": "We have no test on magnets, and in our tests on 54 other crystals with direct gaps over 1.2 eV, it missed the refractive index measured below the gap by 3% on average."}, "notes": ["In a magnet one shift for all transitions is crude, and those within an ion's own shell, which colour many such crystals, are missing. If p, d or f levels of W form a band edge, spin–orbit coupling mixes them, which can brighten a weak or forbidden transition, though not one that parity forbids.", "Spin–orbit coupling, which is left out, may change the gap and this spectrum.", "The onsets share the error of HSE06's gap. In our one test on a magnet of a 4d or 5d metal HSE06's gap was about 2 eV wider than the measured one, and in 44 magnetic insulators of 3d metals it missed by 0.7 eV on average.", "The remaining notes are on the crystal's structure and ground state.", "The gap in r²SCAN+U may be too narrow, but a U on Mo or W can also open a gap in a crystal that is really a metal.", "The magnetic orders were compared without spin–orbit coupling, which is strong on W, and can change which is lowest.", "r²SCAN+U can choose the wrong magnetic order, or give one to a crystal that really has none."], "caution": "The crystal's structure or ground state is in some doubt; see the notes after the results.", "values": {"refractive_index_at_long_wavelengths": 1.57, "electronic_permittivity": 2.47, "refractive_index_at_589_nm": 1.59, "refractive_index_at_589_nm_by_polarisation": {"across c": 1.58, "along c": 1.59}, "birefringence_at_long_wavelengths": 0.002, "birefringence_at_589_nm": 0.003, "abbe_number": null, "onset_of_direct_absorption_at_1_per_μm_eV": 5.94, "onset_above_band_gap_eV": 3.79, "onset_of_direct_absorption_at_10_per_μm_eV": 6.43, "direct_absorption_at_589_nm_per_μm": 0, "efficiency_of_an_ideal_solar_cell_0.5_μm_thick_by_direct_absorption_percent": 0.1}, "structure": {"cell": {"a": 8.414, "c": 6.552}, "sites": [["Cs", "2a", 0, 0, 0], ["Cs", "4h", 0.1913, 0.6913, 0.5], ["W", "2d", 0, 0.5, 0], ["F", "2b", 0, 0, 0.5], ["F", "4g", 0.1645, 0.6645, 0], ["F", "8k", 0.39, 0.89, 0.2282]], "relaxed_in": "r²SCAN+U (U = 3 eV on W)", "starting_structure": "a calculated one from the Alexandria database"}, "ground_state": {"method": "r²SCAN+U", "program": "dft", "energy_above_hull_meV_per_atom": 4, "magnetic_order": "ferromagnetic", "kind_of_order_is_decided_in_this_method": false}, "notes_on_the_results": {"notes": ["Every transition is moved down by 0.21 eV, which makes the least direct gap 2.14 eV, as in HSE06. That is also its band gap.", "The transition across r²SCAN+U's least direct gap, at Z, is forbidden or nearly so: its Kane energy 2|p|²/m is under 0.01 eV. No transition at that point up to 3.0 eV higher has a mean Kane energy of 1 eV.", "Direct absorption that is under 1 per μm, but can still matter in a thick piece, begins at the least direct gap of 2.14 eV.", "The polarisations' onsets lie close together: their spread, from where one reaches 1 per μm to where all do, is 0.02 eV.", "Up to 9 eV, the mean ε₂, smoothed by 0.1 eV, has peaks of 0.90 at 6.5 eV, 1.0 at 7.4 eV and 1.7 at 8.5 eV.", "The mean index rises by 0.0102 from 656 to 486 nm, for an Abbe number of 57.2, which doesn't count, since the crystal absorbs at or near those wavelengths.", "Sunlight (AM1.5G) offers 11.7 mA/cm² above the band gap of 2.14 eV, of which a film 500 nm thick on a mirror, with no reflection at its front, absorbs 0.0. With only the radiative loss of a perfect absorber with that gap, a film's efficiency would be 0.1%.", "The remaining notes are on the crystal's structure and ground state.", "The magnetic order is undecided, since the lowest states are too close to rank with confidence."]}, "run_times": {"this_property": ["HSE06 single point with band energies (22 atoms, 16 k-points, bands at 1 k-point, spin-polarised): 30 s on 16 vCPUs (AMD EPYC).", "HSE06 single point with band energies (22 atoms, 16 k-points, bands at 1 k-point, spin-polarised): 36 s on 32 vCPUs (Intel Xeon).", "PBEsol+U single point, 2 runs (22 atoms, 8 k-points, spin-polarised): 12 to 13 s each on 4 vCPUs (AMD EPYC).", "PBEsol+U search for the lowest filling of the orbitals (22 atoms, 8 k-points, spin-polarised, light settings): 1.8 min on 4 vCPUs (AMD EPYC).", "r²SCAN+U single point with independent-particle optics (22 atoms, 96 k-points, 48-point k-mesh for the optics, 190 bands, k·p interpolation between the k-points, spin-polarised): 90 s on 16 vCPUs (Intel Xeon).", "r²SCAN+U single point with independent-particle optics (22 atoms, 96 k-points, 1 k-point for the optics, 46 empty bands, spin-polarised): 34 s on 16 vCPUs (AMD EPYC).", "Together these used 69 vCPU-minutes."]}}